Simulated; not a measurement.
{"formula": "SrLaAgSe2S", "space_group": "Cmcm", "property": "point defect", "of": {"defect": "Fe on La's site"}, "method": {"name": "HSE06 supercell at one k-point, with the atoms held where r²SCAN+rVV10 left them after a search in PBEsol, and corrected for its size", "program": "VASP 6.6.1, with our DFT code for the band gap and the permittivities, and pydefect 0.10.1 for the correction", "known_error": "Twelve levels of V to Ni in five semiconductors, none an oxide or halide, lay 0.2 eV too near the valence band on average and up to 0.75."}, "notes": ["Charges from +3 to −3 were calculated, in a supercell of 60 atoms whose images lie 10.8 Å apart. There, at one mean-value k-point, away from Γ, VASP relaxed 43 defect structures with PBEsol, and then, with r²SCAN+rVV10, the best at each charge that the defect held. A relaxation stops, often at its first step in the second functional, once it is predicted to gain under 4 meV more in the first or 8 meV in the second, and that gain is counted. One that runs out of steps may have up to 50 meV left. The size correction (after Kumagai and Oba) uses a static permittivity of 12.6 to 18.0 by axis.", "Only the nearest neighbours are listed, so longer bonds may be left out.", "The remaining notes are on the crystal's structure and ground state.", "r²SCAN+rVV10 puts Cu's and Ag's filled d levels too high, so such a compound's gap is typically 0.6 to 1.1 eV too narrow, and can close."], "caution": "Some of these results are doubtful; see the notes after them.", "values": {"host_band_gap_eV": 2.31, "stable_charges": [1, 0, -1], "transition_levels": [{"charges": "+1/0", "above_valence_band_eV": 0.15, "below_conduction_band_eV": 2.16}, {"charges": "0/-1", "above_valence_band_eV": 0.77, "below_conduction_band_eV": 1.54}]}, "structure": {"cell": {"a": 4.251, "b": 13.63, "c": 10.77}, "sites": [["Ag", "4c", 0, 0.4772, 0.25], ["Sr", "4c", 0, 0.7426, 0.25], ["La", "4a", 0, 0, 0], ["Se", "8f", 0, 0.352, 0.065], ["S", "4c", 0, 0.0852, 0.25]], "relaxed_in": "r²SCAN+rVV10", "starting_structure": "a calculated one from the Open Quantum Materials Database"}, "ground_state": {"method": "r²SCAN+rVV10", "program": "our DFT code", "energy_above_hull_meV_per_atom": 26, "magnetic_order": "none"}, "notes_on_the_results": {"notes": ["VASP then ran HSE06 on six of the defect's structures and on the perfect cell, with the atoms held. Those are the states that were stable in r²SCAN or might become so, with any other spin that lay lowest in PBEsol but that neither of the two could hold, and the hybrid hasn't tested any other charge. The valence-band top is the perfect cell's highest level, moved by r²SCAN's step from its k-point to the true top, and the gap of 2.3 eV is HSE06's by our DFT code.", "As the Fermi level rises through the gap, the defect's charge goes from +1 to 0, then −1. (+1/0) lies 0.15 eV above the valence-band top and 2.16 eV below the conduction-band bottom. (0/−1) lies 0.77 eV above the valence-band top and 1.54 eV below the conduction-band bottom.", "Counting from the valence-band top, the study from r²SCAN+rVV10's energies, in the same gap, has (+1/0) at 0.36 eV; (0/−1) at 1.17 eV; (−1/−2) at 2.25 eV.", "At a charge of −1, with four unpaired electrons and 95% of the atoms' spin on one Fe, it has 1 S at 2.39 Å, 4 Se at 2.78 to 2.85 Å and 2 Ag at 3.15 Å, where La had 2 S at 2.93 Å, 4 Se at 3.01 Å and 4 Ag at 3.44 Å (of which 2 Ag are now 3.66 Å away and 1 S is now 3.55 Å away), and lies 0.5 Å off the site. At a charge of 0, with five unpaired electrons and 86% of the atoms' spin on one Fe, it has 1 S at 2.34 Å, 4 Se at 2.66 to 2.69 Å and 2 Ag at 3.13 Å, where La had 2 S at 2.93 Å, 4 Se at 3.01 Å and 4 Ag at 3.44 Å (of which 2 Ag are now 3.69 Å away and 1 S is now 3.60 Å away), and lies 0.5 Å off the site. At a charge of +1, with four unpaired electrons and 93% of the atoms' spin on one Fe, it has 1 S at 2.38 Å, 4 Se at 2.51 Å and 2 Ag at 3.12 Å, where La had 2 S at 2.93 Å, 4 Se at 3.01 Å and 4 Ag at 3.44 Å (of which 2 Ag are now 3.70 Å away and 1 S is now 3.62 Å away), and lies 0.5 Å off the site.", "Where Fe has a partly filled d or f shell, its levels are less sure, since its structures and spins come from semilocal functionals, and a hybrid too can misplace such a shell. Much of the conduction-band bottom lies on La, whose 4f levels r²SCAN+rVV10 misplaces, so the defect's levels are less sure than usual."]}, "run_times": {"this_property": ["Our DFT code, r²SCAN single point, 2 runs (12 atoms): 12 s (48 k-points) and 20 s (144 k-points) on 4 vCPUs (AMD EPYC).", "Our DFT code, r²SCAN single point with band energies, 2 runs (12 atoms, 48 k-points): 16 s (bands at 16 k-points) and 19 s (bands at 52 k-points) on 4 vCPUs (AMD EPYC).", "Our DFT code, HSE06 single point with band energies (12 atoms, 48 k-points, bands at 2 k-points): 2.5 min on 16 vCPUs (AMD EPYC).", "Our DFT code, r²SCAN single point with band energies (12 atoms, 96 k-points, bands at 4 k-points): 20 s on 4 vCPUs (AMD EPYC).", "Our DFT code, r²SCAN DFPT Γ-point phonons, permittivity and Born charges with their ground state (12 atoms, 81 k-points, further k-points of its own for the field's response): 72 s on 16 vCPUs (AMD EPYC).", "pydefect, finite-size charge corrections, 49 runs: 2 to 3 s each on 4 vCPUs, summing to 2.0 min.", "Its runs, timed or not, include those on the perfect crystal, and the semilocal search for the defect's structures."]}}